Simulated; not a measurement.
{"material": "amorphous SiO₂/largely crystalline HfO₂ with an oxide layer of 75% Y and 25% Li", "family": "dipole layers between amorphous silica and largely crystalline hafnia", "design": {"dopant": "Li", "codopant": "Y", "share": 75}, "added_cations_1e14_per_cm2": {"Li": 1.81, "Y": 5.44}, "method": "Learned potentials made this structure. NEP89 quenched the two films, and PET-MAD relaxed them, and then, with every mass set to 25 u, melted the middle of the stack at 5000 K, held it at 3200 K for 4.5 ps, cooled it to 1400 K in 9 ps and then to 100 K, and relaxed it. r²SCAN at 500 eV (PAW, Γ point, dipole correction) then relaxed it for up to 12 steps, towards 0.12 eV/Å. Atoms tagged 0 stayed where the potentials put them, and those tagged 2 moved as one body. The undoped stacks' and crystalline oxides' values were calculated beforehand in the DFT code, with the same PAW files. A threshold shift is the vacuum step of a blank, which is the same stack with a layer of HfO₂, less this stack's.", "check_against_measurements": "This method missed its check: for six elements, differences between mean shifts were 0.32 V off, where 0.25 was allowed and predicting no change gives 0.44. That supports a large change's direction, and not its size. The other quantities are unchecked. No measured shift was compared for Li. Measured with Y alone, in other stacks: −0.14 V for 0.1 nm of its oxide, and −0.22 V for 0.7 nm (Zheng et al., IEEE Transactions on Electron Devices, 2022).", "limits": "There is no silicon channel, gate metal or fixed charge, and the layer was put at the interface by hand. The potentials have no explicit long-range electrostatics. PET-MAD's energies favour large dipoles more than r²SCAN's do, so it probably exaggerates differences between layers. The slab's free faces can set its gap. The melt's height is fixed by an assumed volume for each oxide, which the added thickness mostly repeats.", "note": "This is one small glass. Its step scatters from glass to glass by 0.6 to 1.2 V, depending on the layer, so only the mean of many is a prediction. A state's shares are as the DFT code divides it among the atoms, and another division would give other shares.", "zero_of_the_shifts": "The blank only adds HfO₂ to HfO₂, which should shift nothing, yet its vacuum step lies 0.26 ± 0.05 V from that of the stack with no layer, for an unknown cause. So the zero of these shifts is unsure by about that much, and those from the blank were mostly more negative than the measured ones.", "threshold_shift_of_all_cells_V": {"mean": -0.529, "standard_error": 0.073, "cells": 128, "mean_from_the_stack_with_no_layer": -0.265}, "r2SCAN": {"vacuum_step_hafnia_less_silica_eV": -0.808, "slab_gap_eV": 3.795, "highest_filled_state_shares": {"O": 0.94, "Si": 0.01, "Hf": 0.01, "Y": 0.04, "Li": 0.0}, "lowest_empty_state_shares": {"O": 0.4, "Si": 0.0, "Hf": 0.6, "Y": 0.0, "Li": 0.0}, "threshold_shift_V": -0.557, "largest_force_left_eV_per_angstrom": 0.205, "dopants": {"Li": {"effective_coordination_number": 3.75, "oxygen_bond_angstrom": 2.071, "share_of_its_oxygens_on_Si": 1.0, "share_of_its_oxygens_on_Hf": 0.0}, "Y": {"effective_coordination_number": 5.57, "oxygen_bond_angstrom": 2.272, "share_of_its_oxygens_on_Si": 0.57, "share_of_its_oxygens_on_Hf": 0.48}}, "Si_O_Si_bridges": 41, "oxygens_on_one_Si": 14, "O_O_bonds": 0}, "structure_from_the_learned_potentials": {"cell_angstrom": [10.5, 10.5, 29.0], "elements": "O O O O O Si Si O Si Si Si Si O O O O O O Si O O O Si O Si Si O Si Si O O O O O O Si O O O O Si O O O O Si Si Si O O O Si Si Si O O O O O O O Si O O O Si O O Si Si O O Hf O O O Hf Hf O O O O Hf O O Hf O O Hf O Hf O O O Hf O O O O O Hf Hf O O O O O O O Hf O O O O O O O Hf Hf Hf Hf O O O O O Hf O O Hf Hf O O Hf Hf O O Hf Hf O Hf Hf O O Y Y Y O Y O O O Li O Y Li O O O O Y O", "tags": "000111011101001011000011101100111010001100010100101011000010011110001111122112112121112111222211122221122222211211121122211122222212112112111221111111111111111111", "positions_angstrom": [[0.65, 7.372, 8.864], [7.923, 1.244, 9.093], [8.606, 9.774, 6.08], [2.329, 2.742, 13.538], [3.126, 0.235, 11.119], [8.074, 6.732, 10.211], [7.054, 9.508, 6.522], [6.95, 6.916, 11.321], [8.202, 2.795, 9.498], [6.507, 3.289, 12.131], [3.577, 5.791, 7.455], [4.047, 7.492, 12.123], [9.646, 9.429, 8.388], [1.666, 3.479, 5.528], [9.034, 8.019, 10.346], [0.365, 2.667, 7.626], [1.053, 5.607, 10.608], [2.988, 8.03, 13.183], [6.63, 6.561, 7.258], [2.725, 1.775, 7.149], [2.504, 6.864, 6.856], [7.392, 6.573, 8.702], [1.748, 10.434, 15.927], [1.005, 1.55, 11.563], [8.036, 2.449, 14.704], [6.426, 0.661, 8.83], [5.622, 0.381, 10.244], [10.409, 5.495, 11.775], [10.016, 9.482, 6.819], [9.395, 3.806, 5.755], [9.614, 2.946, 10.156], [9.075, 5.504, 10.734], [6.043, 4.801, 12.436], [0.58, 0.2, 6.636], [9.184, 3.428, 15.355], [1.262, 1.297, 7.639], [8.175, 3.65, 8.068], [7.003, 2.709, 5.829], [7.009, 3.196, 10.569], [2.627, 3.679, 11.001], [0.353, 3.848, 6.479], [1.536, 0.612, 9.068], [5.041, 6.431, 7.547], [8.458, 0.911, 14.548], [3.737, 4.37, 6.709], [6.616, 6.259, 12.777], [5.783, 1.675, 6.138], [3.136, 2.977, 6.144], [10.464, 6.611, 12.87], [4.432, 2.27, 5.411], [3.275, 0.162, 15.409], [7.929, 3.869, 6.482], [2.618, 5.228, 10.463], [1.606, 0.32, 10.649], [6.676, 9.743, 8.095], [6.801, 7.912, 6.353], [5.627, 1.62, 7.772], [6.175, 0.134, 5.696], [0.714, 5.416, 15.157], [0.434, 5.36, 7.096], [0.163, 8.031, 6.403], [10.324, 8.6, 9.603], [0.708, 9.441, 10.69], [5.283, 2.396, 12.57], [4.571, 8.6, 11.068], [0.928, 6.899, 7.309], [2.892, 5.455, 8.886], [7.207, 5.324, 6.371], [4.652, 10.212, 11.415], [1.634, 2.977, 12.104], [3.589, 6.151, 11.339], [0.297, 3.954, 12.38], [10.158, 2.611, 18.41], [1.486, 0.095, 21.576], [10.23, 8.2, 23.586], [6.733, 6.147, 19.916], [6.622, 7.964, 17.724], [3.233, 1.511, 22.06], [5.292, 7.158, 13.195], [10.132, 1.244, 19.951], [6.734, 0.141, 23.531], [3.087, 4.114, 19.321], [10.231, 6.76, 22.063], [4.97, 6.599, 17.921], [4.914, 10.329, 13.03], [8.536, 5.246, 19.491], [4.982, 7.874, 21.772], [3.17, 9.257, 19.561], [1.563, 0.009, 19.434], [6.677, 2.488, 15.694], [4.982, 9.348, 23.161], [8.493, 5.346, 21.577], [3.232, 0.142, 23.532], [8.479, 7.872, 21.775], [3.483, 2.54, 18.128], [3.421, 1.262, 19.933], [10.124, 6.542, 19.851], [6.728, 8.2, 23.589], [4.982, 2.626, 21.769], [6.734, 5.39, 23.532], [4.983, 4.097, 23.16], [1.384, 5.226, 19.352], [1.734, 9.648, 17.424], [10.235, 5.391, 23.536], [3.233, 5.392, 23.534], [3.233, 8.202, 23.587], [8.494, 0.094, 21.577], [1.485, 5.344, 21.577], [10.235, 0.14, 23.534], [10.093, 7.746, 18.054], [0.883, 9.563, 14.868], [8.483, 2.623, 21.774], [3.203, 6.548, 19.886], [5.03, 1.198, 17.83], [1.424, 6.822, 18.038], [1.482, 7.873, 21.776], [10.238, 3.996, 19.89], [3.246, 7.868, 17.96], [3.231, 6.762, 22.061], [6.73, 6.761, 22.063], [1.483, 9.347, 23.162], [5.433, 3.68, 18.435], [0.659, 1.186, 16.071], [10.002, 7.764, 16.036], [4.987, 0.098, 21.576], [10.234, 2.95, 23.584], [8.483, 9.346, 23.162], [6.731, 2.952, 23.585], [1.485, 2.623, 21.772], [1.485, 4.096, 23.161], [8.47, 10.363, 19.413], [3.235, 2.951, 23.586], [8.476, 9.091, 17.741], [4.844, 5.332, 19.454], [6.732, 1.513, 22.061], [0.804, 4.107, 17.643], [6.571, 8.324, 15.845], [8.486, 4.096, 23.161], [4.987, 10.35, 19.41], [3.278, 2.944, 16.199], [6.777, 2.304, 17.792], [10.234, 1.51, 22.06], [4.984, 5.347, 21.575], [8.234, 3.653, 18.318], [9.103, 5.764, 15.426], [1.343, 7.41, 14.533], [4.269, 1.879, 14.348], [3.134, 7.736, 15.964], [9.381, 10.1, 15.844], [8.64, 1.158, 17.738], [4.905, 9.12, 17.736], [8.449, 6.432, 17.785], [10.264, 4.452, 9.337], [10.361, 9.293, 19.396], [4.649, 8.808, 14.821], [9.476, 2.507, 11.941], [1.577, 1.732, 18.378], [7.718, 6.209, 13.9], [6.828, 1.277, 19.766], [7.817, 2.965, 13.12], [1.171, 3.397, 15.466], [6.73, 9.186, 19.53]]}, "structure_after_r2SCAN": {"cell_angstrom": [10.5, 10.5, 29.0], "elements": "O O O O O Si Si O Si Si Si Si O O O O O O Si O O O Si O Si Si O Si Si O O O O O O Si O O O O Si O O O O Si Si Si O O O Si Si Si O O O O O O O Si O O O Si O O Si Si O O Hf O O O Hf Hf O O O O Hf O O Hf O O Hf O Hf O O O Hf O O O O O Hf Hf O O O O O O O Hf O O O O O O O Hf Hf Hf Hf O O O O O Hf O O Hf Hf O O Hf Hf O O Hf Hf O Hf Hf O O Y Y Y O Y O O O Li O Y Li O O O O Y O", "tags": "000111011101001011000011101100111010001100010100101011000010011110001111122112112121112111222211122221122222211211121122211122222212112112111221111111111111111111", "positions_angstrom": [[0.65, 7.372, 8.864], [7.923, 1.244, 9.093], [8.606, 9.774, 6.08], [2.402, 2.619, 13.223], [3.1, 0.23, 11.085], [8.018, 6.709, 10.215], [7.054, 9.508, 6.522], [6.936, 6.96, 11.355], [8.152, 2.802, 9.48], [6.372, 3.338, 11.909], [3.577, 5.791, 7.455], [3.877, 7.523, 11.961], [9.646, 9.429, 8.388], [1.666, 3.479, 5.528], [9.028, 7.957, 10.346], [0.365, 2.667, 7.626], [0.906, 5.55, 10.57], [2.793, 8.225, 12.874], [6.63, 6.561, 7.258], [2.725, 1.775, 7.149], [2.504, 6.864, 6.856], [7.392, 6.573, 8.702], [1.337, 10.435, 15.491], [0.876, 1.44, 11.472], [8.031, 2.374, 14.294], [6.426, 0.661, 8.83], [5.607, 0.361, 10.205], [10.218, 5.299, 11.67], [10.016, 9.482, 6.819], [9.395, 3.806, 5.755], [9.543, 2.917, 10.189], [8.927, 5.385, 10.601], [5.803, 4.824, 12.178], [0.58, 0.2, 6.636], [9.134, 3.321, 15.05], [1.262, 1.297, 7.639], [8.175, 3.65, 8.068], [7.003, 2.709, 5.829], [6.849, 3.257, 10.348], [2.475, 3.593, 10.756], [0.353, 3.848, 6.479], [1.536, 0.612, 9.068], [5.041, 6.431, 7.547], [8.563, 0.918, 13.869], [3.737, 4.37, 6.709], [6.377, 6.228, 12.705], [5.783, 1.675, 6.138], [3.136, 2.977, 6.144], [10.015, 6.387, 12.794], [4.432, 2.27, 5.411], [2.931, 0.083, 15.123], [7.929, 3.869, 6.482], [2.478, 5.187, 10.402], [1.578, 0.237, 10.621], [6.676, 9.743, 8.095], [6.801, 7.912, 6.353], [5.627, 1.62, 7.772], [6.175, 0.134, 5.696], [0.823, 5.391, 14.765], [0.434, 5.36, 7.096], [0.163, 8.031, 6.403], [10.291, 8.561, 9.589], [0.702, 9.365, 10.671], [5.233, 2.34, 12.332], [4.501, 8.562, 10.882], [0.928, 6.899, 7.309], [2.892, 5.455, 8.886], [7.207, 5.324, 6.371], [4.616, 10.16, 11.306], [1.562, 2.868, 11.896], [3.381, 6.116, 11.333], [0.259, 3.83, 12.322], [10.114, 2.321, 17.652], [1.449, -0.186, 20.983], [10.193, 7.919, 22.993], [6.72, 5.897, 19.345], [6.678, 7.766, 17.165], [3.196, 1.23, 21.466], [5.063, 7.16, 13.07], [10.038, 1.016, 19.293], [6.698, -0.14, 22.938], [3.058, 3.893, 18.799], [10.194, 6.479, 21.47], [5.029, 6.326, 17.321], [4.921, 10.254, 12.905], [8.531, 4.992, 18.889], [4.945, 7.593, 21.179], [3.068, 9.025, 18.834], [1.441, -0.226, 18.862], [6.638, 2.23, 15.214], [4.946, 9.066, 22.568], [8.456, 5.065, 20.984], [3.195, -0.139, 22.939], [8.442, 7.591, 21.182], [3.454, 2.312, 17.649], [3.413, 0.974, 19.371], [10.106, 6.295, 19.275], [6.692, 7.919, 22.996], [4.945, 2.344, 21.176], [6.697, 5.109, 22.938], [4.946, 3.816, 22.567], [1.315, 4.943, 18.778], [1.117, 9.504, 16.901], [10.198, 5.11, 22.943], [3.196, 5.111, 22.941], [3.196, 7.921, 22.994], [8.456, -0.187, 20.984], [1.448, 5.063, 20.984], [10.198, -0.141, 22.941], [10.158, 7.619, 17.551], [0.515, 9.621, 14.361], [8.446, 2.342, 21.181], [3.24, 6.308, 19.31], [4.973, 0.924, 17.214], [1.416, 6.591, 17.51], [1.445, 7.592, 21.183], [10.2, 3.731, 19.249], [3.293, 7.485, 17.475], [3.194, 6.481, 21.468], [6.693, 6.48, 21.47], [1.446, 9.066, 22.569], [5.39, 3.378, 17.969], [0.456, 1.312, 15.719], [9.887, 7.625, 15.522], [4.95, -0.183, 20.983], [10.197, 2.669, 22.991], [8.446, 9.065, 22.568], [6.694, 2.67, 22.992], [1.448, 2.342, 21.179], [1.448, 3.815, 22.568], [8.44, 10.13, 18.868], [3.198, 2.67, 22.993], [8.493, 8.838, 17.291], [4.863, 5.066, 18.889], [6.695, 1.232, 21.468], [0.776, 3.908, 17.084], [6.757, 8.609, 15.38], [8.449, 3.815, 22.568], [4.913, 10.09, 18.792], [3.294, 2.891, 15.782], [6.741, 2.032, 17.291], [10.197, 1.228, 21.467], [4.947, 5.066, 20.982], [8.174, 3.375, 17.772], [9.129, 5.606, 14.942], [1.202, 7.426, 14.172], [4.258, 1.752, 14.103], [2.994, 7.592, 15.526], [8.844, 9.711, 15.185], [8.495, 0.859, 17.125], [4.855, 8.831, 17.081], [8.438, 6.233, 17.225], [10.157, 4.362, 9.21], [10.272, 9.015, 19.061], [4.512, 8.859, 14.668], [9.412, 2.067, 11.889], [1.565, 1.532, 17.916], [7.314, 6.087, 13.955], [6.747, 0.989, 19.21], [7.733, 3.12, 12.832], [1.216, 3.379, 14.979], [6.64, 8.909, 18.905]]}, "run_times": ["melt and quench of 2 cells with the learned potential PET-MAD, 64 runs (162 atoms): 1,920 to 5,790 s each on 4 vCPUs (AMD EPYC, Intel Xeon).", "r²SCAN relaxation, 128 runs (162 atoms): 92 to 1,271 s each on 16 vCPUs (AMD EPYC, Intel Xeon).", "HSE06 single point, 4 runs (162 atoms): 438 to 804 s each on 16 vCPUs (AMD EPYC, Intel Xeon)."]}